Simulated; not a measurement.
{"formula": "C15H6BrF4N", "space_group": "P-1", "property": "orbital make-up of the electronic states", "method": {"name": "r²SCAN+rVV10, with Löwdin's projections of the states", "program": "our DFT code", "known_error": "In our tests on 61 crystals, our DFT code and VASP agreed within 0.05 eV on a centre and 1 point on a share nine times in ten, but another choice of orbitals often changes a share by 10 to 60% of itself, and typically moves a centre by 0.1 eV, or by 0.3 for an early metal's d and 0.7 for a metal's p."}, "notes": ["Our DFT code projects the states on free atoms' orbitals, made orthogonal by Löwdin's method, and our own script averages over energy, so counts and shares are approximate.", "A shell's centre is the mean energy of the middle 80% of its filled states, over all its element's atoms, and its marks are the means around their 10% and 90% points. Its count includes its share of the bonds, so a formally empty shell has one too.", "What a shell has below the lowest energy that is counted, as in the 2s bands of N, O and F, is left out, so its count can be short.", "Energies are from the valence-band top, and states are counted down to −12 eV. A shell may have gaps between its marks, so its centre is a mean and needn't be a level. Weight in a distant band can pull a mark far out, and the centre too.", "The shares of the highest filled and the lowest empty state are means over any states that are degenerate with them. Those within 0.3 eV can differ, since a flatter band nearby can outweigh that state.", "The rest of the states lies in shells that aren't named, such as most elements' outer s, or in no orbital, as between the atoms.", "These states are calculated without spin–orbit coupling, which would split Br 4p.", "The remaining notes are on the crystal's structure and ground state.", "In a crystal of molecules, the gap in r²SCAN+rVV10 was typically 35 to 45% narrower than by G₀W₀ in our tests."], "structure": {"cell": {"a": 7.783, "b": 8.098, "c": 10.064, "alpha": 89.84, "beta": 95.41, "gamma": 107.82}, "sites": [["C", "2i", -0.0013, 0.4351, 0.1871], ["C", "2i", -0.0009, 0.2248, 0.0154], ["C", "2i", 0.0377, 0.3754, 0.6306], ["C", "2i", 0.0412, 0.1875, 0.4396], ["C", "2i", 0.0934, 0.7023, 0.9033], ["C", "2i", 0.1074, 0.4966, 0.7293], ["C", "2i", 0.1248, 0.1065, 0.3569], ["C", "2i", 0.1363, 0.3009, 0.5456], ["C", "2i", 0.1888, 0.4996, 0.1919], ["C", "2i", 0.1886, 0.288, 0.0238], ["C", "2i", 0.2827, 0.4268, 0.1124], ["C", "2i", 0.2893, 0.2133, 0.9452], ["C", "2i", 0.3107, 0.1353, 0.3747], ["C", "2i", 0.3234, 0.3264, 0.5612], ["C", "2i", 0.4084, 0.2472, 0.4786], ["H", "2i", 0.0741, 0.8802, 0.0542], ["H", "2i", 0.1084, 0.6753, 0.3908], ["H", "2i", 0.2401, 0.7535, 0.9089], ["H", "2i", 0.2528, 0.5537, 0.7491], ["H", "2i", 0.2646, 0.608, 0.2579], ["H", "2i", 0.4291, 0.4769, 0.1175], ["N", "2i", 0.3766, 0.155, 0.884], ["Br", "2i", 0.4266, 0.0261, 0.2649], ["F", "2i", 0.0229, -0.0025, 0.2607], ["F", "2i", 0.1384, 0.847, 0.5833], ["F", "2i", 0.412, 0.7182, 0.5004], ["F", "2i", 0.4287, 0.4309, 0.6593]], "relaxed_in": "r²SCAN+rVV10", "starting_structure": "a measured one from the Crystallography Open Database"}, "values": {"filled_shells": {"C 2p": {"electrons_per_atom": 2.6, "centre_eV": -5.29, "lower_mark_eV": -9.9, "upper_mark_eV": -1.2}, "H 1s": {"electrons_per_atom": 0.7, "centre_eV": -5.97, "lower_mark_eV": -9.9, "upper_mark_eV": -3.3}, "N 2p": {"electrons_per_atom": 3.5, "centre_eV": -3.48, "lower_mark_eV": -4.9, "upper_mark_eV": -2.1}, "Br 4p": {"electrons_per_atom": 4.9, "centre_eV": -2.86, "lower_mark_eV": -6.1, "upper_mark_eV": -1.5}, "F 2p": {"electrons_per_atom": 5.2, "centre_eV": -6.59, "lower_mark_eV": -9.8, "upper_mark_eV": -3.8}}, "shares_within_0.3_eV_of_the_valence_band_top_percent": {"C 2p": 85, "Br 4p": 7, "N 2p": 4, "F 2p": 3, "the rest": 1}, "shares_within_0.3_eV_of_the_conduction_band_bottom_percent": {"C 2p": 87, "N 2p": 7, "F 2p": 2, "Br 4p": 1, "the rest": 3}, "shares_of_the_highest_filled_state_percent": {"C 2p": 88, "N 2p": 4, "Br 4p": 4, "F 2p": 3, "the rest": 1}, "shares_of_the_lowest_empty_state_percent": {"C 2p": 88, "N 2p": 6, "Br 4p": 2, "F 2p": 2, "the rest": 3}}, "ground_state": {"method": "r²SCAN+rVV10", "program": "our DFT code", "energy_above_hull_meV_per_atom": 368, "magnetic_order": "none"}, "run_times": {"this_property": ["Our DFT code, r²SCAN+rVV10 single point with density of states (54 atoms, 48 k-points, 384-point k-mesh for the density of states): 4.0 min on 16 vCPUs (Intel Xeon)."]}}